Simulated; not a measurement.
{"formula": "Hf2V3Ga4", "space_group": "P2_1/c", "property": "electric field gradients and quadrupole couplings", "method": {"name": "r²SCAN", "program": "dft", "known_error": "In our tests on 74 crystals, none a known magnet or with a U, 83 quadrupole couplings lay typically 10% from the measured ones, but small ones can be far off, and in four salts with nearly degenerate d orbitals Fe's Mössbauer splittings were mostly 1.6 to 3 times too large."}, "notes": ["The gradients are for atoms at rest. Vzz is the tensor's principal value of largest size. A coupling is the size of eQVzz/h, for the isotope's tabulated quadrupole moment Q (Stone, IAEA, INDC(NDS)-0833, 2021). A site's number counts its element's sites in the structure's order.", "Spin–orbit coupling is left out, which can move the gradients at and beside Hf. In our tests it moved some heavy elements' by next to nothing, and Bi's in Bi₂Se₃ by over half.", "The gradients are those of the magnetic state, whose order, uneven filling of the orbitals or slight distortion can give a site a gradient or an asymmetry that the structure's symmetry forbids. Where it makes a site's atoms differ, the largest is given. An NQR line leaves out the hyperfine field of that order, which would split it.", "The remaining notes are on the crystal's structure and ground state.", "r²SCAN's large moments on V made several metals' volumes over 5% too large in our tests."], "caution": "Some of these results are doubtful; see the notes after them.", "structure": {"cell": {"a": 6.821, "b": 6.78, "c": 6.704, "beta": 110.15}, "sites": [["Hf", "4e", 0.3125, 0.1635, 0.438], ["V", "2a", 0, 0, 0], ["V", "4e", 0.2471, 0.681, 0.2541], ["Ga", "4e", 0.0125, 0.1315, 0.6339], ["Ga", "4e", 0.4184, 0.5374, 0.6398]], "relaxed_in": "r²SCAN", "starting_structure": "a guess, made by putting other elements into another crystal's structure, and relaxing or resizing it with learned potentials"}, "values": {"sites": {"Hf": {"Vzz_1e21_V_per_m2": -6.0, "asymmetry": 0.6, "isotope": "177Hf", "quadrupole_coupling_size_MHz": 489, "highest_NQR_line_MHz": 101}, "V1": {"Vzz_1e21_V_per_m2": -1.58, "asymmetry": 0.82, "isotope": "51V", "quadrupole_coupling_size_MHz": 1.98, "highest_NQR_line_MHz": 0.394}, "V2": {"Vzz_1e21_V_per_m2": 1.14, "asymmetry": 0.62, "isotope": "51V", "quadrupole_coupling_size_MHz": 1.43, "highest_NQR_line_MHz": 0.294}, "Ga1": {"Vzz_1e21_V_per_m2": 2.21, "asymmetry": 0.34, "Vzz_axis": "at 25° to its shortest bond (to Ga)", "isotope": "69Ga", "quadrupole_coupling_size_MHz": 9.12, "highest_NQR_line_MHz": 4.65}, "Ga2": {"Vzz_1e21_V_per_m2": -2.25, "asymmetry": 0.32, "Vzz_axis": "at 42° to its shortest bond (to V)", "isotope": "69Ga", "quadrupole_coupling_size_MHz": 9.28, "highest_NQR_line_MHz": 4.72}}}, "ground_state": {"method": "r²SCAN", "program": "dft", "energy_above_hull_meV_per_atom": 0, "magnetic_order": "ferrimagnetic"}, "notes_on_the_results": {"notes": ["By Löwdin's projections, Ga1's p orbital along the axis of Vzz holds 0.84 electrons, and the two across it 0.91 each on average; Ga2's p orbital along the axis of Vzz holds 0.90 electrons, and the two across it 0.86 each on average. These counts move charge from anions to cations, so they compare only between sites with like neighbours, and to about 0.03 electron. In our tests an imbalance of under 0.2 electron followed the gradient poorly.", "At Hf, V1 and V2, a coarser mesh of k-points may change the gradient by up to a quarter, or by 0.04 × 10²¹ V/m² where it is small.", "Where the asymmetry is near 1, Vzz's sign and axis say little.", "The remaining notes are on the crystal's structure and ground state.", "Only some starts reach its moments, and DFT often gives such a metal moments that the real one lacks, so this one's may not be real."]}, "run_times": {"this_property": ["r²SCAN single point with electric field gradients, 2 runs (18 atoms, spin-polarised): 97 s (336 k-points) and 3.2 min (650 k-points) on 16 vCPUs (AMD EPYC).", "r²SCAN single point (18 atoms, 336 k-points, spin-polarised): 1.8 min on 16 vCPUs (AMD EPYC).", "Together these used 1.8 vCPU-hours."]}}